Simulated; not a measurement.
{"material": "amorphous Al₀.₈Hf₀.₂O₁.₆ on monolayer MoSe₂", "family": "amorphous insulators on monolayer channels", "design": {"channel": "MoSe2", "host": "Al", "guest": "Hf", "share": 0.2, "nitrogen": 0}, "what": "one cell of amorphous Al₀.₈Hf₀.₂O₁.₆", "formula": "Al36Hf9O72", "method": "Quenched from the melt with the learned potential PET-MAD, which also gave the vibrations, and relaxed with its cell in r²SCAN (our DFT code). The gap with vibrations is from one snapshot, so its difference from the gap at rest is noisy. A gap is at Γ. It passes over one filled level for every 20 anions, and up to as many empty ones that are spread over fewer than ten atoms. Our DFT code is version 0.2.0, and VASP is version 6.6.1, in our patched build r10. PET-MAD gives forces in two ways, as the gradient of its energy and by a quicker direct prediction, which needn't agree with it. This cell was quenched with the gradient, and the glasses in the method's own check against measurements with the direct forces. The optical permittivity is from r²SCAN in VASP.", "check_against_measurements": {"summary": "This method failed its check, against 20 barriers for holes by photoemission on MoS₂ and WS₂ of one or more layers. A change of insulator was 1.31 eV off (root mean square), where 0.5 was allowed and predicting no change gives 1.28. The values were 1.0 eV off, and the worst, one each of TiO₂ and ZnO, 2.5 eV. Three changes of channel on silica were 0.95 eV off, against 0.57. Six conduction edges by internal photoemission were from 0.4 eV too low to 1.4 eV too high. These figures are from before hydrogen was tethered to the anions in the melt. The channel's gap, which the barrier for electrons subtracts, is unchecked, as are the density, the permittivity and the bonds.", "properties": {}}, "caveats": ["By our own rule, a cell is partly crystallised if its cations' strongest Bragg peak is over half a perfect crystal's. Glassy ones have 0.15 to 0.4 of it, and some lie between.", "The hybrid's gaps of these glasses can miss those of real films by about 2 eV either way. Silica's is 9.9 eV against a measured 8.9 (Afanas'ev and Stesmans, 2000)."], "quench_ps": 14.1, "partly_crystallised": false, "density_g_cm3": 4.701, "optical_permittivity_zz": 3.098, "gap_ev": {"r2scan": 4.688, "hse06": 5.767, "dielectric_dependent_pbe0": 7.237, "dielectric_dependent_pbe0_with_vibrations": 6.97}, "cations": {"Al": {"anions_around": 4.556, "median_bond_angstrom": 1.814}, "Hf": {"anions_around": 6.222, "median_bond_angstrom": 2.079}}, "largest_force_left_ev_angstrom": 0.052, "structure_from_learned_potential": {"lattice_angstrom": [[11.007, 0.0, 0.0], [0.0, 11.007, 0.0], [0.0, 0.0, 11.007]], "sites_fractional": [["O", 0.7373, 0.2651, 0.1047], ["Al", 0.1372, 0.1356, 0.4836], ["O", 0.6422, 0.8276, 0.433], ["O", 0.0067, 0.2909, 0.1536], ["Al", 0.7395, 0.9686, 0.6882], ["O", 0.9209, 0.4301, 0.4507], ["Hf", 0.8371, 0.7378, 0.044], ["Hf", 0.9856, 0.52, 0.8153], ["Al", 0.7292, 0.157, 0.2293], ["O", 0.5601, 0.1839, 0.2171], ["O", 0.1659, 0.5278, 0.5098], ["Al", 0.0028, 0.4883, 0.1423], ["O", 0.3309, 0.5338, 0.2928], ["Al", 0.8898, 0.2225, 0.0657], ["O", 0.1054, 0.2227, 0.3467], ["O", 0.0352, 0.7229, 0.8111], ["Al", 0.3913, 0.2462, 0.6157], ["Al", 0.1621, 0.2181, 0.1852], ["O", 0.7829, 0.808, 0.6988], ["Hf", 0.4292, 0.9785, 0.8147], ["O", 0.2948, 0.0452, 0.9304], ["O", 0.7293, 0.8256, 0.1664], ["O", 0.179, 0.2605, 0.8762], ["O", 0.5004, 0.8709, 0.2395], ["O", 0.5474, 0.7151, 0.6221], ["Al", 0.0051, 0.5532, 0.5072], ["O", 0.4277, 0.704, 0.1063], ["O", 0.3145, 0.125, 0.189], ["Al", 0.9643, 0.3293, 0.3167], ["O", 0.0907, 0.9836, 0.8247], ["O", 0.3617, 0.9154, 0.6555], ["Al", 0.1414, 0.3021, 0.7234], ["O", 0.443, 0.1511, 0.7441], ["O", 0.9638, 0.8743, 0.0091], ["O", 0.3652, 0.8069, 0.4571], ["O", 0.527, 0.2664, 0.5233], ["O", 0.6711, 0.5293, 0.562], ["Al", 0.7407, 0.5265, 0.2548], ["Al", 0.3899, 0.7585, 0.6117], ["O", 0.0172, 0.8658, 0.6127], ["O", 0.8216, 0.4146, 0.8474], ["Hf", 0.5551, 0.8311, 0.0619], ["Al", 0.7648, 0.4141, 0.4909], ["Al", 0.9872, 0.9919, 0.1218], ["O", 0.7656, 0.6506, 0.3602], ["Al", 0.3459, 0.4533, 0.1471], ["Al", 0.8286, 0.0638, 0.4309], ["Hf", 0.3994, 0.7222, 0.294], ["O", 0.6009, 0.9274, 0.7604], ["O", 0.0366, 0.6843, 0.4165], ["O", 0.2121, 0.7165, 0.2644], ["O", 0.3667, 0.3037, 0.3489], ["Al", 0.7613, 0.8078, 0.3238], ["O", 0.4655, 0.2245, 0.9878], ["O", 0.4517, 0.0396, 0.4045], ["Al", 0.1084, 0.7606, 0.152], ["Al", 0.3343, 0.9806, 0.5022], ["O", 0.9917, 0.3611, 0.711], ["O", 0.7011, 0.0287, 0.3211], ["O", 0.4296, 0.7937, 0.892], ["O", 0.5047, 0.9917, 0.0082], ["Al", 0.2711, 0.5092, 0.6363], ["Al", 0.3314, 0.6919, 0.9746], ["O", 0.3047, 0.5324, 0.0022], ["Al", 0.5714, 0.95, 0.3611], ["Al", 0.423, 0.1654, 0.3041], ["O", 0.1904, 0.7758, 0.0073], ["O", 0.839, 0.2099, 0.3459], ["O", 0.1711, 0.4765, 0.7905], ["O", 0.1001, 0.1584, 0.6538], ["Hf", 0.8526, 0.2493, 0.7677], ["O", 0.9805, 0.0607, 0.4975], ["Hf", 0.0433, 0.8672, 0.4228], ["O", 0.4917, 0.3824, 0.7328], ["Al", 0.5393, 0.5218, 0.6657], ["Al", 0.0829, 0.8414, 0.9003], ["O", 0.6808, 0.7765, 0.9367], ["O", 0.531, 0.6206, 0.3631], ["O", 0.0498, 0.8907, 0.2281], ["O", 0.8678, 0.0548, 0.7292], ["O", 0.4994, 0.4199, 0.1734], ["Al", 0.1775, 0.5756, 0.3512], ["O", 0.6673, 0.2009, 0.7714], ["Al", 0.5732, 0.299, 0.0926], ["Al", 0.6348, 0.6702, 0.4786], ["O", 0.2391, 0.3407, 0.1012], ["Al", 0.5316, 0.2711, 0.8409], ["O", 0.9368, 0.6006, 0.6425], ["Al", 0.1434, 0.109, 0.9188], ["O", 0.4208, 0.5057, 0.5475], ["O", 0.603, 0.3776, 0.9495], ["O", 0.8589, 0.0794, 0.1401], ["O", 0.8691, 0.8999, 0.3919], ["Al", 0.1966, 0.4114, 0.9505], ["O", 0.1867, 0.9776, 0.4387], ["O", 0.2674, 0.3448, 0.6368], ["Al", 0.3898, 0.1001, 0.0493], ["O", 0.3093, 0.6538, 0.6932], ["O", 0.7078, 0.0569, 0.555], ["O", 0.7742, 0.2931, 0.5912], ["O", 0.985, 0.658, 0.1321], ["Hf", 0.6995, 0.5213, 0.9304], ["O", 0.6057, 0.5989, 0.7985], ["O", 0.1043, 0.0924, 0.0765], ["Al", 0.6334, 0.761, 0.7718], ["O", 0.87, 0.4457, 0.2192], ["O", 0.7164, 0.5888, 0.105], ["Al", 0.0147, 0.0215, 0.6721], ["O", 0.8559, 0.6255, 0.905], ["O", 0.2982, 0.138, 0.5356], ["O", 0.0917, 0.4708, 0.2731], ["Al", 0.9352, 0.7534, 0.6895], ["O", 0.9369, 0.196, 0.9182], ["Hf", 0.4829, 0.4298, 0.3883], ["Al", 0.646, 0.2012, 0.6063], ["O", 0.6717, 0.4166, 0.3554], ["O", 0.0482, 0.4716, 0.9876]]}, "structure_after_r2scan": {"lattice_angstrom": [[11.089, 0.059, 0.068], [0.059, 11.024, 0.027], [0.068, 0.027, 10.778]], "sites_fractional": [["O", 0.7391, 0.2631, 0.0999], ["Al", 0.1356, 0.1332, 0.4839], ["O", 0.6433, 0.8276, 0.4368], ["O", 0.0071, 0.2905, 0.1531], ["Al", 0.7395, 0.9667, 0.6887], ["O", 0.9192, 0.4292, 0.451], ["Hf", 0.8392, 0.7437, 0.0378], ["Hf", 0.9839, 0.5176, 0.816], ["Al", 0.7308, 0.1556, 0.2274], ["O", 0.562, 0.184, 0.2205], ["O", 0.1657, 0.5339, 0.5145], ["Al", 0.0035, 0.4944, 0.1435], ["O", 0.3318, 0.5337, 0.2933], ["Al", 0.894, 0.2228, 0.0623], ["O", 0.1036, 0.224, 0.3487], ["O", 0.0319, 0.7197, 0.8114], ["Al", 0.3881, 0.2434, 0.608], ["Al", 0.1616, 0.2191, 0.186], ["O", 0.7777, 0.8065, 0.6972], ["Hf", 0.4287, 0.9841, 0.8126], ["O", 0.2908, 0.051, 0.925], ["O", 0.7331, 0.8249, 0.1679], ["O", 0.1806, 0.2634, 0.8736], ["O", 0.5018, 0.8678, 0.2414], ["O", 0.5429, 0.7144, 0.6262], ["Al", 0.0039, 0.5521, 0.5051], ["O", 0.4265, 0.7053, 0.0995], ["O", 0.3143, 0.1256, 0.1936], ["Al", 0.9609, 0.327, 0.3164], ["O", 0.0926, 0.9827, 0.8199], ["O", 0.3563, 0.9126, 0.6592], ["Al", 0.14, 0.304, 0.7188], ["O", 0.4486, 0.1537, 0.7374], ["O", 0.9684, 0.8754, 0.0055], ["O", 0.361, 0.8019, 0.4604], ["O", 0.5284, 0.2701, 0.5235], ["O", 0.6667, 0.529, 0.5664], ["Al", 0.7414, 0.5295, 0.256], ["Al", 0.3863, 0.7552, 0.6187], ["O", 0.0121, 0.8628, 0.6144], ["O", 0.8288, 0.4046, 0.8638], ["Hf", 0.5552, 0.8308, 0.0612], ["Al", 0.7636, 0.4167, 0.4938], ["Al", 0.9908, 0.9925, 0.1196], ["O", 0.7665, 0.6495, 0.3656], ["Al", 0.3471, 0.4522, 0.1458], ["Al", 0.8289, 0.0624, 0.4302], ["Hf", 0.3993, 0.7207, 0.2919], ["O", 0.5993, 0.9329, 0.7581], ["O", 0.0344, 0.6838, 0.4135], ["O", 0.2134, 0.7162, 0.2616], ["O", 0.3682, 0.3042, 0.3545], ["Al", 0.7643, 0.8062, 0.3271], ["O", 0.465, 0.223, 0.989], ["O", 0.4528, 0.0359, 0.4073], ["Al", 0.1118, 0.7604, 0.1463], ["Al", 0.3316, 0.9756, 0.5021], ["O", 0.9898, 0.3619, 0.7072], ["O", 0.7028, 0.0268, 0.3199], ["O", 0.446, 0.7912, 0.8817], ["O", 0.4959, 0.9895, 0.0092], ["Al", 0.2716, 0.5089, 0.6414], ["Al", 0.3385, 0.6881, 0.9584], ["O", 0.3089, 0.5302, 0.9971], ["Al", 0.574, 0.949, 0.361], ["Al", 0.4234, 0.1652, 0.3081], ["O", 0.1964, 0.774, 0.9982], ["O", 0.8385, 0.2085, 0.3452], ["O", 0.169, 0.4756, 0.7853], ["O", 0.095, 0.1593, 0.6537], ["Hf", 0.8545, 0.2474, 0.7671], ["O", 0.9797, 0.0585, 0.4967], ["Hf", 0.0433, 0.8648, 0.4218], ["O", 0.4846, 0.39, 0.7386], ["Al", 0.5341, 0.5276, 0.6725], ["Al", 0.0872, 0.8396, 0.8933], ["O", 0.6864, 0.7884, 0.9353], ["O", 0.5328, 0.621, 0.3609], ["O", 0.0536, 0.8903, 0.2257], ["O", 0.8655, 0.0518, 0.7326], ["O", 0.499, 0.4184, 0.1752], ["Al", 0.1792, 0.5767, 0.3512], ["O", 0.6681, 0.2058, 0.7771], ["Al", 0.5734, 0.2967, 0.0933], ["Al", 0.6325, 0.6702, 0.481], ["O", 0.2409, 0.3408, 0.1017], ["Al", 0.5292, 0.2752, 0.8413], ["O", 0.9317, 0.599, 0.6418], ["Al", 0.134, 0.1139, 0.9144], ["O", 0.4183, 0.5132, 0.5491], ["O", 0.5999, 0.3788, 0.9503], ["O", 0.8622, 0.0791, 0.1372], ["O", 0.8703, 0.8986, 0.3929], ["Al", 0.1995, 0.4119, 0.9484], ["O", 0.1849, 0.9744, 0.4402], ["O", 0.2671, 0.3439, 0.6305], ["Al", 0.3828, 0.1014, 0.0477], ["O", 0.3154, 0.6497, 0.7139], ["O", 0.7089, 0.0597, 0.5561], ["O", 0.7734, 0.2932, 0.5928], ["O", 0.9865, 0.6617, 0.1293], ["Hf", 0.7013, 0.5173, 0.9362], ["O", 0.6066, 0.6003, 0.8066], ["O", 0.1077, 0.0929, 0.0786], ["Al", 0.6229, 0.7646, 0.7774], ["O", 0.87, 0.4487, 0.216], ["O", 0.713, 0.5938, 0.1065], ["Al", 0.0119, 0.0193, 0.6712], ["O", 0.8516, 0.6235, 0.9016], ["O", 0.2958, 0.1337, 0.5343], ["O", 0.0923, 0.4736, 0.2741], ["Al", 0.9283, 0.7508, 0.691], ["O", 0.9533, 0.1888, 0.9145], ["Hf", 0.4847, 0.4298, 0.3892], ["Al", 0.6447, 0.202, 0.6098], ["O", 0.6733, 0.4177, 0.3557], ["O", 0.0525, 0.4736, 0.9882]]}, "run_times": ["r²SCAN and HSE06 on the channel in our DFT code, 2 runs (3 to 12 atoms): 10 to 58 s each on 16 vCPUs (AMD EPYC).", "melt and quench of the film with PET-MAD, 16 runs (155 atoms): 2,540 to 5,944 s each on 4 vCPUs (AMD EPYC).", "relaxation of the sheet on the film with PET-MAD and D3, 16 runs (191 atoms): 430 to 1,486 s each on 4 vCPUs (AMD EPYC, Intel Xeon).", "r²SCAN+rVV10 relaxation of the stack in our DFT code, 16 runs (191 atoms): 97 to 291 s each on 16 vCPUs (AMD EPYC).", "melt, quench and vibrations of the glass with PET-MAD, on its energy's gradient, 6 runs (117 atoms): 4,605 to 6,360 s each on 4 vCPUs (AMD EPYC).", "r²SCAN relaxation of the glass in our DFT code, 6 runs (117 atoms): 74 to 332 s each on 16 vCPUs (AMD EPYC).", "levels of the glass in our DFT code, once with HSE06 and twice with dielectric-dependent PBE0, 6 runs (117 atoms): 200 to 386 s each on 16 vCPUs (AMD EPYC)."]}